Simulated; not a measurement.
{"formula": "Ba4CuRe2O12", "space_group": "C2/m", "property": "orbital make-up of the electronic states", "method": {"name": "r²SCAN+U (U = 3 eV on Cu), with Löwdin's projections of the states", "program": "our DFT code", "known_error": "In our tests on eleven compounds of Cr to Ni, VASP's U, which acts on other orbitals than our DFT code's, gave the d states 1 to 9 points more of the valence edge, in one made the lowest empty state another band's, and moved the d states' centre up by up to 0.4 eV and the anion's p down by up to 0.6 in the five where those were compared, while another choice of orbitals often changes a share by 10 to 60% of itself."}, "notes": ["Our DFT code projects the states on free atoms' orbitals, made orthogonal by Löwdin's method, and our own script averages over energy, so counts and shares are approximate.", "A shell's centre is the mean energy of the middle 80% of its filled states, over all its element's atoms, and its marks are the means around their 10% and 90% points. Its count includes its share of the bonds, so a formally empty shell has one too.", "What a shell has below the lowest energy that is counted, as in the 2s bands of N, O and F, is left out, so its count can be short.", "Energies are from the valence-band top, and states are counted down to −12 eV, or −17 for Ba 5p. A shell may have gaps between its marks, so its centre is a mean and needn't be a level. Weight in a distant band can pull a mark far out, and the centre too.", "The U lowers the filled states of the shell that it acts on and raises the empty ones, so these figures depend on its size.", "The shares of the highest filled and the lowest empty state are means over any states that are degenerate with them. Those within 0.3 eV can differ, since a flatter band nearby can outweigh that state.", "The rest of the states lies in shells that aren't named, such as most elements' outer s, or in no orbital, as between the atoms. Most metals' empty p shells aren't projected on, so their neighbours' counts and shares take in part of that weight.", "The empty d shell of Ba is projected on for the shares, and not for the counts.", "The d shell of Ba is wide enough to take in part of the neighbours' states, so its weight in the filled states can be too high.", "These states are calculated without spin–orbit coupling, which would split Ba 5p and Re 5d.", "The remaining notes are on the crystal's structure and ground state.", "In our tests on ten oxides and oxychlorides of divalent Cu, the gap in r²SCAN with a U missed measured ones by 0.4 eV on average, and was from 1.0 too narrow to 0.4 too wide.", "r²SCAN+U can choose the wrong magnetic order, or give one to a crystal that really has none.", "With a U, an order of the d orbitals can distort a crystal far more than it really does."], "caution": "The crystal's structure or ground state is in some doubt; see the notes after the results.", "values": {"filled_shells": {"Ba 5p": {"electrons_per_atom": 5.9, "centre_eV": -10.54, "lower_mark_eV": -11.1, "upper_mark_eV": -9.0}, "Cu 3d": {"electrons_per_atom": 9.2, "centre_eV": -3.32, "lower_mark_eV": -5.1, "upper_mark_eV": -1.0}, "Re 5d": {"electrons_per_atom": 3.8, "centre_eV": -4.93, "lower_mark_eV": -5.7, "upper_mark_eV": -4.1}, "O 2p": {"electrons_per_atom": 5.0, "centre_eV": -2.29, "lower_mark_eV": -5.2, "upper_mark_eV": -0.5}}, "shares_within_0.3_eV_of_the_valence_band_top_percent": {"O 2p": 90, "Cu 3d": 6, "Ba 5d": 1, "the rest": 2}, "shares_within_0.3_eV_of_the_conduction_band_bottom_percent": {"Cu 3d": 45, "O 2p": 26, "Re 5d": 21, "Ba 5d": 3, "the rest": 5}, "shares_of_the_highest_filled_state_percent": {"O 2p": 98, "Ba 5d": 1, "the rest": 1}, "shares_of_the_lowest_empty_state_percent": {"Cu 3d": 63, "O 2p": 22, "Re 5d": 7, "Ba 5d": 1, "the rest": 6}, "other_spins_edge_below_the_valence_band_top_eV": 0.01, "other_spins_edge_above_the_conduction_band_bottom_eV": 0.2, "top_and_bottom_have_opposite_spins": false}, "structure": {"cell": {"a": 10.129, "b": 5.604, "c": 9.735, "beta": 107.8}, "sites": [["Ba", "4i", 0.1322, 0, 0.3901], ["Ba", "4i", 0.2904, 0, 0.8763], ["Cu", "2a", 0, 0, 0], ["Re", "4i", 0.4254, 0, 0.2588], ["O", "4i", 0.2407, 0, 0.1349], ["O", "4i", 0.3877, 0, 0.6417], ["O", "8j", 0.0348, 0.2558, 0.8693], ["O", "8j", 0.1165, 0.2628, 0.6348]], "relaxed_in": "r²SCAN+U (U = 3 eV on Cu)", "starting_structure": "a calculated one from the Open Quantum Materials Database"}, "ground_state": {"method": "r²SCAN+U", "program": "our DFT code", "energy_above_hull_meV_per_atom": 0, "magnetic_order": "ferromagnetic", "kind_of_order_is_decided_in_this_method": false}, "notes_on_the_results": {"notes": ["The highest energy at which Ba 5p holds most of the states is −9.98 eV, and the next band begins 3.70 eV above that.", "The remaining notes are on the crystal's structure and ground state.", "The crystal's relaxation began in space group R-3m with 19 atoms in the primitive cell, and didn't keep that symmetry.", "The magnetic order is undecided, since the lowest states are too close to rank with confidence.", "The electrons with a U may settle in several states, and this is the lowest that a search found in this cell."]}, "run_times": {"this_property": ["Our DFT code, r²SCAN+U single point with density of states, 2 runs (19 atoms, 75 k-points, 864-point k-mesh for the density of states, spin-polarised): 1.8 to 2.1 min each on 16 vCPUs (Intel Xeon).", "Of these, the runs added for the analysis of the shells (methods run: r²SCAN+U) used 28 vCPU-minutes.", "Of these, the runs added for the analysis of the band edges (methods run: r²SCAN+U) used 34 vCPU-minutes.", "A calculation may also rest on runs that weren't added for it."]}}